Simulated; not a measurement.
{"material": "amorphous Ta₅₈Nb₄₂ oxide", "family": "optical oxide films and glasses", "design": {"base": "Ta", "second": "Nb", "second_percent": 42, "third": null, "third_percent": 0, "fourth": null, "fourth_percent": 0}, "nominal_atomic_percent": {"Nb": 12.0, "O": 71.43, "Ta": 16.57}, "method": "One cell of this glass, which learned potentials quenched from the melt and DFT then relaxed. One cell's values scatter about the glass's. Springs kept the hot anions from pairing. So fast a quench leaves more disorder than a real glass has, and the composition may really crystallise or unmix. VASP then calculated the cells in r²SCAN+rVV10 at one k-point, without spin. A cell counts as relaxed if no force is over 0.15 eV/Å. A learned potential proposes how the ions follow a strain or a field, and directions in which it slides are pinned. That can leave one cell's modulus a fifth too high. The moduli are Voigt's averages, an upper bound. Neighbours are counted within 1.32 times the cation's usual distance to its three nearest anions, and their means are over the cations. The mean bond length averages each kind of bond's median. The formation energy is from the elements' crystals and molecules, whose runs had their own cutoff and k-meshes, with no correction. The electrons' responses are plain r²SCAN's. The spectrum is of independent electrons on a finer mesh, with the empty bands raised by HSE06's shift. Tauc's line is fitted where α is 30,000 to 200,000 per cm, and no gap is given where it ends well below the cells' lowest transitions. The index is at 633 nm, from ε∞ in a finite field, with that spectrum's dispersion.", "check_against_measurements": {"summary": "Against measurements on dense films and bulk glasses of oxides and oxynitrides, this method's mean error, and its root-mean-square error in a change, were: density 1% low and 5% (45 cases); Young's modulus 18% low and 21% (29 cases); index 1% high and 3% (34 cases); dielectric constant κ 3% low and 37% (76 cases); Tauc gap 13% low and 23% (31 cases, and 1 with no value). Over amorphous materials of all sorts, they were 1% high and 2% for 50 bond lengths, and 1% high and 13% for 53 coordination numbers. No formation energy or thermal conductivity was compared.", "properties": {"density": {"bar": "met", "least_change_taken_as_resolved": "12%"}, "Young's modulus": {"bar": "missed, with an error in a change of 21% (23% among films), against a bar of 11% and 64% for predicting no change", "least_change_taken_as_resolved": "26%"}, "refractive index": {"bar": "missed, with an error in a change of 4.1% among films, against a bar of 3.5% and 19% for predicting no change", "least_change_taken_as_resolved": "7%"}, "dielectric constant κ": {"bar": "missed, with an error in a change of 37% (45% among films), against a bar of 15% and 90% for predicting no change", "least_change_taken_as_resolved": "57%"}, "Tauc gap": {"bar": "missed, with an error in a change of 23%, against a bar of 9% and 39% for predicting no change", "least_change_taken_as_resolved": "26%"}, "mean bond length": {"bar": "missed, with an error in a change of 2.7% among films, against a bar of 2% and 22% for predicting no change", "least_change_taken_as_resolved": "4%"}, "mean coordination number": {"bar": "missed, with an error in a change of 13% (15% among films), against a bar of 10% and 69% for predicting no change", "least_change_taken_as_resolved": "17%"}}}, "atoms_in_the_cell": {"Nb": 12, "O": 70, "Ta": 16}, "density_g_per_cm3": 5.76, "youngs_modulus_gpa": 67.742, "mean_coordination": 5.393, "mean_bond_length_angstrom": 1.938, "formation_energy_ev_per_atom": -2.929, "static_dielectric_constant": 20.657, "refractive_index": 2.084, "tauc_gap_ev": 4.346, "bulk_modulus_gpa": 43.724, "shear_modulus_gpa": 27.276, "electronic_dielectric_constant": 4.144, "hse06_gap_between_levels_at_gamma_ev": 4.46, "failures": [], "structure_from_the_learned_potential": {"cubic_cell_side_angstrom": 11.454, "positions_angstrom": {"Nb": [[7.379, 2.47, 2.623], [1.62, 9.222, 4.864], [9.706, 8.207, 10.933], [1.908, 2.909, 8.095], [7.701, 9.168, 7.439], [0.719, 3.607, 4.507], [4.976, 4.755, 11.064], [7.717, 5.801, 1.271], [10.789, 1.199, 2.214], [3.07, 5.866, 3.988], [2.522, 11.007, 1.603], [9.931, 6.054, 4.017]], "O": [[9.461, 1.599, 6.862], [10.371, 11.262, 3.487], [4.992, 2.742, 10.769], [4.714, 0.189, 5.789], [8.031, 5.686, 4.59], [6.841, 9.873, 0.581], [10.302, 5.241, 8.068], [0.904, 7.198, 7.949], [1.99, 2.37, 9.898], [2.997, 1.534, 0.788], [3.385, 0.422, 3.152], [4.289, 10.983, 0.404], [11.307, 9.405, 5.298], [2.318, 6.943, 10.825], [6.363, 8.216, 4.301], [8.417, 6.898, 11.283], [4.504, 2.571, 5.052], [2.94, 5.606, 5.951], [9.253, 2.38, 2.615], [3.214, 4.234, 0.493], [10.904, 7.068, 9.926], [8.318, 3.445, 8.024], [7.159, 1.351, 0.995], [8.6, 9.665, 5.677], [5.801, 9.36, 6.706], [6.226, 0.307, 10.465], [9.345, 8.43, 8.221], [2.652, 6.601, 2.271], [2.419, 4.109, 3.706], [4.897, 5.987, 4.091], [3.856, 7.54, 7.812], [2.364, 9.289, 0.829], [10.588, 8.488, 0.911], [5.249, 2.014, 2.248], [0.313, 1.981, 3.834], [9.608, 0.466, 0.883], [0.183, 5.358, 3.729], [4.675, 5.411, 9.395], [9.324, 5.536, 2.213], [6.848, 4.716, 11.33], [4.631, 8.649, 2.094], [0.367, 2.649, 1.318], [4.284, 10.345, 8.966], [2.098, 4.928, 8.534], [2.094, 7.49, 4.623], [9.065, 9.986, 10.5], [7.418, 7.403, 6.657], [7.753, 11.065, 7.677], [5.568, 5.567, 6.599], [4.813, 6.215, 0.739], [1.369, 3.311, 6.177], [6.752, 9.079, 9.195], [5.866, 10.812, 3.286], [7.008, 4.248, 2.427], [0.747, 4.587, 10.838], [6.144, 1.841, 7.642], [0.803, 0.11, 1.377], [2.776, 1.321, 7.484], [10.026, 7.831, 3.546], [6.881, 1.712, 4.217], [10.293, 4.033, 5.398], [10.293, 6.804, 5.844], [3.845, 3.553, 7.578], [8.282, 9.67, 2.841], [2.728, 9.847, 6.285], [6.992, 7.253, 2.039], [1.862, 9.995, 3.263], [8.583, 1.199, 9.808], [11.448, 2.814, 8.244], [4.581, 8.353, 10.872]], "Ta": [[6.432, 9.134, 2.6], [1.123, 6.067, 9.798], [10.557, 7.032, 7.642], [7.986, 1.459, 8.032], [5.107, 1.305, 0.44], [9.631, 9.647, 4.156], [10.004, 3.477, 7.21], [8.164, 0.007, 11.238], [1.84, 3.045, 0.205], [3.948, 5.57, 7.511], [5.552, 9.824, 10.455], [6.539, 6.565, 5.21], [4.977, 0.902, 3.985], [3.456, 7.681, 0.919], [4.492, 1.852, 6.755], [4.144, 9.336, 7.423]]}}, "structure_relaxed_by_dft": {"cubic_cell_side_angstrom": 11.393, "positions_angstrom": {"Nb": [[7.273, 2.423, 2.689], [1.534, 9.108, 4.785], [9.602, 8.179, 10.877], [1.887, 2.924, 8.134], [7.721, 9.176, 7.365], [0.668, 3.579, 4.491], [4.96, 4.739, 10.979], [7.616, 5.727, 1.222], [10.712, 1.203, 2.221], [3.062, 5.78, 3.966], [2.462, 10.89, 1.585], [9.825, 5.906, 3.988]], "O": [[9.558, 1.625, 6.81], [10.395, 11.145, 3.43], [4.945, 2.726, 10.747], [4.643, 0.122, 5.939], [7.949, 5.535, 4.584], [6.758, 9.822, 0.541], [10.556, 5.232, 8.069], [0.996, 7.273, 7.888], [2.122, 2.412, 9.929], [2.991, 1.524, 0.881], [3.33, 0.263, 3.193], [4.214, 10.908, 0.341], [11.168, 9.24, 5.284], [2.307, 6.837, 10.762], [6.346, 8.115, 4.256], [8.342, 6.824, 11.18], [4.398, 2.485, 5.063], [2.874, 5.533, 5.924], [9.153, 2.322, 2.693], [3.24, 4.244, 0.588], [10.846, 7.113, 9.85], [8.477, 3.51, 7.98], [7.073, 1.307, 1.049], [8.522, 9.679, 5.584], [5.909, 9.351, 6.537], [6.171, 0.33, 10.397], [9.372, 8.45, 8.106], [2.69, 6.523, 2.23], [2.395, 4.0, 3.745], [4.874, 5.907, 4.1], [3.898, 7.703, 7.514], [2.31, 9.193, 0.742], [10.45, 8.42, 0.95], [5.181, 1.902, 2.338], [0.289, 1.927, 3.889], [9.546, 0.517, 0.872], [0.144, 5.248, 3.575], [4.609, 5.466, 9.336], [9.201, 5.408, 2.156], [6.828, 4.609, 11.195], [4.595, 8.639, 2.038], [0.376, 2.672, 1.416], [4.306, 10.375, 8.802], [2.095, 4.95, 8.499], [2.073, 7.388, 4.569], [9.015, 9.969, 10.442], [7.472, 7.349, 6.628], [7.823, 11.073, 7.658], [5.504, 5.568, 6.62], [4.914, 6.197, 0.722], [1.056, 3.379, 6.31], [6.745, 9.067, 9.102], [5.821, 10.667, 3.418], [6.864, 4.183, 2.393], [0.74, 4.536, 10.834], [6.211, 1.933, 7.566], [0.783, 0.127, 1.318], [2.735, 1.356, 7.486], [9.796, 7.71, 3.543], [6.79, 1.666, 4.294], [10.174, 4.049, 5.295], [10.326, 6.669, 5.773], [3.825, 3.592, 7.55], [8.23, 9.714, 2.731], [2.632, 9.873, 6.101], [7.01, 7.238, 2.02], [1.708, 9.835, 3.147], [8.538, 1.272, 9.782], [0.011, 2.724, 8.445], [4.527, 8.292, 10.725]], "Ta": [[6.417, 9.049, 2.566], [1.048, 6.008, 9.757], [10.608, 7.048, 7.55], [8.043, 1.539, 7.972], [5.046, 1.277, 0.473], [9.555, 9.562, 4.076], [10.164, 3.462, 7.169], [8.094, 0.044, 11.174], [1.862, 3.061, 0.295], [3.861, 5.74, 7.492], [5.495, 9.781, 10.333], [6.521, 6.504, 5.241], [4.905, 0.798, 4.046], [3.447, 7.633, 0.877], [4.475, 1.925, 6.81], [4.205, 9.563, 7.144]]}}, "run_times": ["melt and quench on the learned potential PET-MAD-S 1.6 (with VASP's single points, to correct its pressure), 2 runs (98 atoms): 5,675 to 8,318 s each on 4 vCPUs (AMD EPYC).", "r²SCAN+rVV10 relaxation in VASP, 6 runs (98 atoms): 433 to 1,427 s each on 16 vCPUs (AMD EPYC, Intel Xeon).", "r²SCAN response to a field in VASP, 4 runs (98 atoms): 1,511 to 2,207 s each on 16 vCPUs (AMD EPYC, Intel Xeon).", "r²SCAN response to a field in VASP (again, by damped steps, as the Born charges had missed their sum rule), 3 runs (98 atoms): 3,010 to 7,017 s each on 16 vCPUs (AMD EPYC, Intel Xeon).", "r²SCAN+rVV10 force constants in VASP, 4 runs (98 atoms): 522 to 854 s each on 16 vCPUs (AMD EPYC, Intel Xeon).", "r²SCAN+rVV10 elastic constants in VASP, 6 runs (98 atoms): 899 to 1,463 s each on 16 vCPUs (AMD EPYC, Intel Xeon).", "HSE06 levels in VASP, 4 runs (98 atoms): 217 to 426 s each on 16 vCPUs (AMD EPYC, Intel Xeon).", "r²SCAN optical spectrum in VASP, 4 runs (98 atoms): 503 to 1,231 s each on 16 vCPUs (AMD EPYC, Intel Xeon).", "melt and quench on the learned potential PET-MAD-S 1.6, 4 runs (98 atoms): 7,927 to 10,199 s each on 4 vCPUs (AMD EPYC)."]}